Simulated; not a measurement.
{"formula": "GaSn2Bi", "space_group": "R3m", "property": "orbital make-up of the electronic states", "method": {"name": "r²SCAN+rVV10, with Löwdin's projections of the states", "program": "our DFT code", "known_error": "In our tests on 61 crystals, our DFT code and VASP agreed within 0.05 eV on a centre and 1 point on a share nine times in ten, but another choice of orbitals often changes a share by 10 to 60% of itself, and typically moves a centre by 0.1 eV, or by 0.3 for an early metal's d and 0.7 for a metal's p."}, "notes": ["Our DFT code projects the states on free atoms' orbitals, made orthogonal by Löwdin's method, and our own script averages over energy, so counts and shares are approximate.", "A shell's centre is the mean energy of the middle 80% of its filled states, over all its element's atoms, and its marks are the means around their 10% and 90% points. Its count includes its share of the bonds, so a formally empty shell has one too.", "Energies are from the Fermi level, and states are counted down to −17 eV. A shell may have gaps between its marks, so its centre is a mean and needn't be a level. Weight in a distant band can pull a mark far out, and the centre too.", "Densities of states are of both spins, and are converged to about 5%, except beside narrow peaks and in dips. Those at the Fermi level are averaged over about 0.1 eV, so beside a steep edge they take in its tail.", "The rest of the states lies in shells that aren't named, such as most elements' outer s, or in no orbital, as between the atoms.", "These states are calculated without spin–orbit coupling, which would split Bi 6p and Sn 5p."], "structure": {"cell": {"a": 4.311, "c": 20.467}, "sites": [["Ga", "3a", 0, 0, 0], ["Sn", "3a", 0, 0, 0.3987], ["Sn", "3a", 0, 0, 0.5931], ["Bi", "3a", 0, 0, 0.8314]], "relaxed_in": "r²SCAN+rVV10", "starting_structure": "a calculated one from the Alexandria database"}, "values": {"filled_shells": {"Ga 4s": {"electrons_per_atom": 1.3, "centre_eV": -6.18, "lower_mark_eV": -9.7, "upper_mark_eV": -1.8}, "Ga 4p": {"electrons_per_atom": 2.1, "centre_eV": -3.99, "lower_mark_eV": null, "upper_mark_eV": -0.7}, "Sn 5s": {"electrons_per_atom": 1.5, "centre_eV": -6.81, "lower_mark_eV": -10.1, "upper_mark_eV": -2.1}, "Sn 5p": {"electrons_per_atom": 2.3, "centre_eV": -3.17, "lower_mark_eV": null, "upper_mark_eV": -0.6}, "Bi 6s": {"electrons_per_atom": 1.8, "centre_eV": -10.83, "lower_mark_eV": -12.2, "upper_mark_eV": -5.1}, "Bi 6p": {"electrons_per_atom": 3.1, "centre_eV": -2.76, "lower_mark_eV": -7.1, "upper_mark_eV": -0.6}}, "states_at_the_fermi_level_per_eV_per_atom": 0.43, "mean_states_per_eV_per_atom_in_ranges_from_the_fermi_level": {"−1.5 to 0 eV": 0.5, "−0.3 to 0 eV": 0.45, "0 to 0.3 eV": 0.44, "0 to 1.5 eV": 0.46}, "shares_at_the_fermi_level_percent": {"Sn 5p": 41, "Bi 6p": 26, "Ga 4p": 17, "Sn 5s": 8, "Ga 4s": 4, "Bi 6s": 2, "the rest": 2}, "states_at_the_fermi_level_per_eV_per_atom_of_its_element": {"Ga 4s": 0.061, "Ga 4p": 0.3, "Sn 5s": 0.068, "Sn 5p": 0.35, "Bi 6s": 0.039, "Bi 6p": 0.44}}, "ground_state": {"method": "r²SCAN+rVV10", "program": "our DFT code", "energy_above_hull_meV_per_atom": 128, "magnetic_order": "none"}, "notes_on_the_results": {"notes": ["Part of Ga 4p lies far down, among the s bands, which pull its lower mark down to −9.0 eV, so that isn't given as a value.", "Part of Sn 5p lies far down, among the s bands, which pull its lower mark down to −9.0 eV, so that isn't given as a value.", "Within 1.5 eV of the Fermi level the density of states, per eV and atom and averaged over about 0.1 eV, is highest (0.59) at −1.25 eV. Within 1.5 eV of the Fermi level it is lowest (0.38) at +1.40 eV.", "The remaining notes are on the crystal's structure and ground state.", "The crystal's relaxation began in space group Cm with 4 atoms in the primitive cell, and ended within 0.03 Å of the higher symmetry of space group R3m."]}, "run_times": {"this_property": ["Our DFT code, r²SCAN+rVV10 single point with density of states (4 atoms, 500 k-points, 3,240-point k-mesh for the density of states): 76 s on 16 vCPUs (Intel Xeon)."]}}